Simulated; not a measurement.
{"formula": "KZnSb", "space_group": "P-6m2", "property": "large polarons", "method": {"name": "r²SCAN+rVV10, by Fröhlich's model and Feynman's solution of it, from the band masses, the Born charges and the vibrations at Γ, with the response to a field in r²SCAN", "program": "dft", "known_error": "In our tests on six simple semiconductors and halides, the electrons' coupling lay within 20% of the value that follows from measurements in five (listed by Devreese, arXiv:cond-mat/0004497) and was half of it in CuCl (whose measured phonon we took from memory), and holes, edges of d or f bands and compounds of Pb, Bi or Po weren't tested."}, "notes": ["Spin–orbit coupling is left out. Where an edge is made of the levels of Sb, other than s levels, it can change that carrier's mass severalfold, and the other values change with the mass.", "Masses are in electron masses, at the polar phonons' energy from each band edge, and α is the Fröhlich coupling. The model leaves out short-range forces, which can trap a carrier whatever its α.", "The remaining notes are on the crystal's structure and ground state.", "A real form can lie above another if it is made at high pressure or temperature. DFT can also misrank two forms, as r²SCAN puts rutile above anatase, and hcp Co above bcc.", "Without spin–orbit coupling, a narrow gap in r²SCAN+rVV10 of a compound of Sb, Te, Hg or Tl can be too wide as well as too narrow.", "With spin–orbit coupling a gap in r²SCAN+rVV10 is usually too narrow, so it needn't be nearer the real one than the gap without."], "caution": "Some of these results are doubtful; see the notes after them.", "values": {"electron_frohlich_coupling": null, "electron_polaron_binding_meV": null, "electron_polaron_mass_m_e": null, "hole_frohlich_coupling": 0.57, "hole_polaron_binding_meV": 11, "hole_polaron_mass_m_e": 0.38, "mean_longitudinal_polar_phonon_meV": 19}, "structure": {"cell": {"a": 4.493, "c": 5.282}, "sites": [["K", "1a", 0, 0, 0], ["Zn", "1d", "1/3", "2/3", 0.5], ["Sb", "1f", "2/3", "1/3", 0.5]], "relaxed_in": "r²SCAN+rVV10", "starting_structure": "a calculated one from the Materials Project"}, "ground_state": {"method": "r²SCAN+rVV10", "program": "dft", "energy_above_hull_meV_per_atom": 13, "magnetic_order": "none"}, "notes_on_the_results": {"notes": ["ε∞ is 9.21 and ε₀ is 12.2, and 1/ε∞ − 1/ε₀, as a mean over directions, is 0.0305. The longitudinal polar modes that screen most lie between 12 and 29 meV.", "Electrons, at L: the conductivity mass is 0.46, and α uses ⟨√m⟩² = 0.55. Summed over the polar modes, α is 0.60, and with a mean phonon of 20 meV the length √(ħ/2mω) is 18.9 Å. The polaron is bound by 11.7 meV, and its mass is 0.52. With the band's anisotropy, the coupling adds to the polaron's mass, to first order, as α = 0.70 would in a round band. By direction and band, the masses run from about 0.24 to 2.1 or more, so one mass stands for them only roughly. None of these numbers for the electrons counts as a value, since in r²SCAN+rVV10 another valley at Γ, or a flat stretch of the band, lies within 0.05 eV of their edge, and the model leaves that out.", "Holes, at A: the conductivity mass is 0.33, and α uses ⟨√m⟩² = 0.35, over 2 bands. Summed over the polar modes, α is 0.57, and with a mean phonon of 19 meV the length √(ħ/2mω) is 23.9 Å. The polaron is bound by 11.0 meV, and its mass is 0.38. With the band's anisotropy, the coupling adds to the polaron's mass, to first order, as α = 0.68 would in a round band. By direction and band, the masses run from about 0.057 to 3.9 or more, so one mass stands for them only roughly.", "Each band within 0.12 eV of an edge is calculated out to 0.4 Å⁻¹ from it, and interpolated smoothly between the calculated directions. The conductivity mass is from the carriers' mean squared speed in those bands, by Boltzmann's weights. Their kT is set to two fifths of the phonons' energy, so that a parabolic band's current would be carried at that energy.", "For the coupling and the range of masses, a band is taken as a parabola in each direction, which understates α and the polaron's mass where it flattens further out. Where it doesn't reach the phonons' energy, the parabola is fitted where it comes nearest to that, and is rough. In the coupling, a split-off band counts by its Boltzmann factor at 300 K, or is left out if it's over 0.04 eV away and flat in some direction. A polaron's mass is the conductivity mass times the factor that Feynman's whole solution gives for the ellipsoid that best fits its band.", "With so narrow a calculated gap, ε∞ and a light band's mass can be far off, and the polarons' values with them.", "The remaining notes are on the crystal's structure and ground state.", "The crystal lies 13 meV per atom above another structure of this formula, a measured one (COD 7221375) in space group P6_3/mmc."]}, "run_times": {"this_property": ["r²SCAN+rVV10 finite-difference Γ-point phonons with their ground state (3 atoms, 294 k-points): 59 s on 4 vCPUs (Intel Xeon).", "r²SCAN DFPT permittivity and Born charges with their ground state (3 atoms, 294 k-points, 968-point k-mesh for the density and further k-points of its own for the field's response): 1.8 min on 4 vCPUs (Intel Xeon).", "r²SCAN+rVV10 single point with band energies, 5 runs (3 atoms, 294 k-points): from 8 s (bands at 49 k-points) to 9 s (bands at 3 k-points) on 4 vCPUs (Intel Xeon), summing to 41 s.", "r²SCAN+rVV10 single point with band energies (3 atoms, 294 k-points, bands at 169 k-points): 13 s on 4 vCPUs (Intel Xeon).", "Together these used 15 vCPU-minutes."]}}